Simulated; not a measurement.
{"formula": "BiRhSe", "space_group": "P2_13", "property": "piezoelectric response", "method": {"name": "r²SCAN, from the Berry phases and stresses of strained cells, the Born charges and the vibrations at Γ, at 0 K", "program": "dft", "known_error": "In our tests of r²SCAN on three crystals like wurtzite, d₃₃ was 2 to 20% from the measured one, and a soft crystal's coefficients, or those whose electrons' and atoms' parts largely cancel, can be much further off."}, "notes": ["The coefficients are the independent ones of one domain, in Voigt's notation, with x along a and y in the plane of a and b. e is for a held strain, and d for a free crystal.", "The values leave out spin–orbit coupling.", "The remaining notes are on the crystal's structure and ground state.", "Without spin–orbit coupling, the gap in r²SCAN of a compound of Pb, Bi or Po can be far wider than the real one, as it is in PbTe and Bi₂Te₃.", "With spin–orbit coupling a gap in r²SCAN is usually too narrow, so it needn't be nearer the real one than the gap without."], "values": {"largest_longitudinal_e_C_per_m2": 0.23, "largest_longitudinal_d_pC_per_N": 2.1, "largest_shear_d_pC_per_N": 3.7, "size_of_hydrostatic_d_pC_per_N": 0.0, "largest_longitudinal_g_mV_m_per_N": 6.9, "largest_thickness_coupling_k2_percent": 0.1, "largest_shear_thickness_coupling_k2_percent": 0.2, "largest_clamped_film_e31f_C_per_m2": 0.25, "largest_harvesting_figure_GPa": 0.2, "e_C_per_m2": {"e14": -0.2}, "d_pC_per_N": {"d14": -3.7}, "elastic_constants_GPa": {"C11": 216, "C12": 59.8, "C44": 53.9}}, "structure": {"cell": {"a": 6.34}, "sites": [["Bi", "4a", 0.371, 0.371, 0.371], ["Rh", "4a", 0.0125, 0.0125, 0.0125], ["Se", "4a", 0.622, 0.622, 0.622]], "relaxed_in": "r²SCAN", "starting_structure": "a calculated one from the Materials Project"}, "ground_state": {"method": "r²SCAN", "program": "dft", "energy_above_hull_meV_per_atom": 0, "magnetic_order": "none"}, "notes_on_the_results": {"notes": ["The longitudinal e is largest in size along [111], at −0.23 C/m². Of that, +0.01 comes from the electrons with the atoms held, and −0.24 from the atoms' shifts, to which the vibration at 148 cm⁻¹ (45% Se, 36% Bi and 19% Rh, by kinetic energy) gives −0.41.", "A plate's most nearly longitudinal thickness vibration has a coupling k² of up to 0.1%, with the plate's normal along [111]. Along it, the static permittivity with the cell held is 35.0, and the stiffness against stretching is 184 GPa. A shear thickness vibration's k² is up to 0.2%, with the normal along (x, y, z) = (0.71, 0.00, 0.71). Its motion is along (x, y, z) = (0.00, 1.00, 0.00), with an e of 0.20 C/m² in size and a stiffness at zero field of 53.9 GPa. The static permittivity along that normal is 35.0.", "In a film that its substrate holds in the plane, the transverse coefficient e₃₁,f, which is the charge on its faces for a stretch in the plane, is up to 0.25 C/m² in size, with the film's normal along (x, y, z) = (0.41, 0.41, 0.82). With that normal, e₃₁,f is +0.25 C/m² for a stretch along (x, y, z) = (0.71, −0.71, 0.00), against +0.07 for one across that. Of the +0.25, −0.01 comes from the electrons with the atoms held, and +0.26 from the atoms' shifts, to which the vibration at 148 cm⁻¹ (45% Se, 36% Bi and 19% Rh, by kinetic energy) gives +0.44. The harvesting figure e₃₁,f²/ε is up to 0.2 GPa, with the normal along (x, y, z) = (0.41, 0.41, 0.82), where the film's relative permittivity is 35.0.", "In size, the largest longitudinal d is 2.1 pC/N, along [111]. The largest voltage coefficient g of a plate with electrodes on its faces, which is d over the free crystal's permittivity, both along its normal, is 6.9 mV m/N, along [111]. The largest shear coefficient of any cut is 3.7 pC/N in size, with the field along [001], and the shear in the plane normal to the field. The crystal isn't polar, so an equal pressure on all sides gives no polarisation."]}, "run_times": {"this_property": ["r²SCAN DFPT Γ-point phonons, permittivity and Born charges with their ground state (12 atoms, 250 k-points, further k-points of its own for the field's response): 1.9 min on 16 vCPUs (AMD EPYC).", "r²SCAN single point with Berry-phase polarisation (12 atoms, 7×7×7 k-mesh): 2.1 min on 4 vCPUs (AMD EPYC).", "r²SCAN single point with Berry-phase polarisation, 2 runs (12 atoms, 7×7×7 k-mesh): 87 to 92 s each on 16 vCPUs (AMD EPYC).", "Together these used 86 vCPU-minutes."]}}